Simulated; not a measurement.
{"molecule": "CuCp(PMe3)", "what": "How (cyclopentadienyl)(trimethylphosphine)copper ionises, takes up an electron and breaks into ions, in the gas", "formula": "C8H14CuP", "ligands": {"Cp": "cyclopentadienyl", "PMe3": "trimethylphosphine"}, "about": "Each species is calculated as one molecule in vacuum, in its lowest form found. Molecules are chosen to fill series, and some have never been made.", "series": ["The ions of MCp(PMe3), in the gas", "The ions of Cu(PMe3)X, in the gas", "The ions of CuCpL (L neutral), in the gas", "Ions by the loss of Cp from MCp(PMe3), in the gas", "Ions by the loss of X from Cu(PMe3)X, in the gas", "Ions by the loss of Cp from CuCpL (L neutral), in the gas", "Ions by the loss of PMe3 from MCp(PMe3), in the gas", "Ions by the loss of PMe3 from Cu(PMe3)X, in the gas", "Ions by the loss of L from CuCpL (L neutral), in the gas"], "method": {"program": "PySCF 2.15.1, with density fitting. Our own code converges most of its orbitals, by direct minimisation, moves the atoms, and does some of its sums in a faster order.", "structures": "Relaxed in ωB97X-D3(BJ) and def2-TZVP (def2-SVP on C and H past 12 atoms), with core potentials beyond Kr, and with diffuse s and p functions for an anion. Differences of its forces gave the harmonic vibrations. Hirshfeld's charges and spins rest on spherical, spin-restricted Hartree–Fock atoms in their ground configurations, with fractional fillings.", "search": "A neutral's shapes, conformers and spins were searched with the learned potential OrbMol-v2, and then with DFT. Each ion was relaxed in its likely spins, first in def2-SVP, from the neutral's structure, from forms that the potential proposed and, with up to 8 atoms, from stretched and bent ones. It's the lowest form that any start reached, even if its bonds changed. Other isomers weren't searched for, and may lie lower.", "energies": "Differences of single points on those structures, with all electrons and scalar relativity (X2C), in x2c-TZVPPall with diffuse s, p and d functions (on H, x2c-TZVPall with a diffuse s). Each electronic state is the lowest found in ωB97X-D3(BJ), and the other methods start from it. Open shells are unrestricted, and so is a singlet where that was found to lower it. The main method is ωB97M-V, whose VV10 term is added after convergence, and B2GP-PLYP is a double hybrid. Each species has the spin that is lowest in ωB97M-V, unless all three other functionals put another lower. PBE0, and r²SCAN more so, tend to spread a hole or an extra electron too widely, which makes such ions too stable. An anion counts only if it holds its electron, in ωB97M-V and at its own structure, since the energy of one that doesn't depends on the basis.", "shared_terms": "Every method's value includes the same spin–orbit shift, from two-component X2C with Boettger's screening, in a split-valence basis, with 30% exact and 70% non-collinear Slater exchange, whose spin part is scaled where a transition metal's spin would otherwise change. In tests that scaling itself lowered a state by up to 0.14 eV (2% of an ionisation energy), and which states had it isn't recorded. The shift can also miss much of a degenerate level's lowering, which matters most in small radicals of heavy metals. Adiabatic values and thresholds are for 0 K, with the same unscaled zero-point energies. Vertical ones have none. An affinity is positive where the anion lies below the neutral.", "neutrals_whose_search_was_refined_in_PBE0-D3(BJ)_in_dft": ["CuCp(PMe3)", "Cp", "CuCp", "PMe3"]}, "checks_against_measurements": ["On 24 measured vertical ionisation energies of transition metals' compounds (d⁰ and d¹⁰ halides and oxides, metallocenes and two carbonyls), ωB97M-V is off by a mean of 0.22 eV (2.3%), which passes the limit of 5% that was set beforehand, as do its trends. It had no case like this one, so this counts as unchecked.", "On 23 measured adiabatic ionisation energies of transition metals' compounds (small oxides, carbonyls, Cp compounds and three monofluorides), ωB97M-V is off by a mean of 0.22 eV (2.9%), which passes the limit of 5% that was set beforehand, as do its trends. It had no case like this one, so this counts as unchecked.", "On 16 measured thresholds of dissociative ionisation (of halomethanes, three hydrides and three carbonyls), ωB97M-V is off by a mean of 0.25 eV (2.1%), which passes the limit of 3% that was set beforehand, as do its trends. It had no case like this one, so this counts as unchecked.", "Vertical affinities and the other thresholds have no check of their own."], "check_of_the_search": "120 of these molecules, of up to 25 atoms, were drawn at random and calculated again from other starts, with twice the search. Of 63 main-group ones, 59 kept their ionisation energies and adiabatic affinity within 0.05 eV (about 0.5% of an ionisation energy), and in 1 a value changed by over 0.2 eV or only one search found the ion. Of 57 with a transition metal, 54 kept their ionisation energies and adiabatic affinity within 0.05 eV (about 0.5% of an ionisation energy), and in none a value changed by over 0.2 eV or only one search found the ion.", "check_in_a_second_code": "Psi4 1.11 repeated ωB97M-V's single points for 56 small molecules drawn at random, from its own first guess and with no search for the electronic state. Of 99 adiabatic ionisation energies and affinities, 88 agree within 0.02 eV (about 0.2% of an ionisation energy, or 1% of an affinity), and 9 differ by over 0.1 eV. In 8 of those Psi4's total energies are the higher, as they would be if it stopped in a higher state. The median difference is 0.3 meV. ", "doubts": ["Some of these results are doubtful; see the notes after them."], "ionisation": {"vertical_ionisation_energy": {"eV": {"ωB97M-V": 7.02, "PBE0-D3(BJ)": 6.89, "r²SCAN-D4": 6.84, "B2GP-PLYP-D3(BJ)": 7.06}, "agreement": "They agree on its sign, and span 0.22 eV (3% of ωB97M-V's).", "of_which_eV": {"spin–orbit": -0.02}}, "adiabatic_ionisation_energy": {"eV": {"ωB97M-V": 6.82, "PBE0-D3(BJ)": 6.68, "r²SCAN-D4": 6.67, "B2GP-PLYP-D3(BJ)": 6.89}, "agreement": "They agree on its sign, and span 0.22 eV (3% of ωB97M-V's).", "of_which_eV": {"zero-point": -0.03, "spin–orbit": 0.0}}, "the_ion's_relaxation_from_the_neutral's_structure_in_ωB97M-V_eV": -0.18, "the_orbital_that_is_emptied_in_ωB97M-V": {"percent_on": {"C 2p": 76, "Cu 3d": 20}, "rms_radius_Å": 1.9, "without_that_electron_it_is_a": "doublet"}}, "attachment": {"notes": ["At the neutral's structure, CuCp(PMe3)⁻ isn't bound in these calculations, so no vertical affinity is given.", "No form of CuCp(PMe3)⁻ was found that holds its electron and lies less than 1 eV above CuCp(PMe3), in ωB97X-D3(BJ) and without zero-point energy.", "With its dipole of 5.5 D in ωB97M-V, the neutral may hold an electron very weakly at its own structure, farther out than these bases reach."]}, "breaking": {"a_threshold_is": "The least energy that an electron has to bring, for two parts at rest in their lowest forms. An ion can appear later than that, since no barrier or rate of breaking is calculated, and attachment happens only at the molecule's resonances, which aren't calculated either. A negative threshold means that the step gives out energy. To break a bond into neutrals or an ion pair, an electron usually has to excite the molecule first, which can take several eV more than the energy given. Only the breaks that are listed were calculated, and another, such as one within a ligand or the loss of H2 or HX, may need less.", "breaks": [{"parts": [{"species": "Cu(PMe3)", "name": "(trimethylphosphine)copper", "spins": {"Cu(PMe3)": "doublet", "Cu(PMe3)⁺": "singlet", "Cu(PMe3)⁻": "singlet"}, "in_ωB97M-V_eV": {"adiabatic ionisation energy": 5.02, "adiabatic electron affinity, to Cu(PMe3)⁻ (as loosely held pieces)": 0.57}, "notes": ["Cu(PMe3)⁻ has 1 stretched or broken Cu–P bond (4.77 Å). Without the long bond, its pieces are Cu (Hirshfeld charge -0.82) and C3H9P (Hirshfeld charge -0.17).", "In the search's def2-SVP, the lowest form with the neutral's bonds is a triplet 1.3 eV higher, which may not be a minimum."]}, {"species": "Cp", "name": "cyclopentadienyl radical", "spins": {"Cp": "doublet", "Cp⁺": "triplet", "Cp⁻": "singlet"}, "in_ωB97M-V_eV": {"adiabatic ionisation energy": 8.32, "adiabatic electron affinity": 1.78}}], "thresholds": [{"bond dissociation energy at 0 K": "CuCp(PMe3) → Cu(PMe3) + Cp", "eV": {"ωB97M-V": 3.72, "PBE0-D3(BJ)": 3.57, "r²SCAN-D4": 3.69, "B2GP-PLYP-D3(BJ)": 3.9}, "agreement": "They agree on its sign, and span 0.33 eV (9% of ωB97M-V's).", "of_which_eV": {"zero-point": -0.15, "spin–orbit": 0.0}}, {"dissociative ionisation": "e⁻ + CuCp(PMe3) → Cu(PMe3)⁺ + Cp + 2 e⁻", "eV": {"ωB97M-V": 8.74, "PBE0-D3(BJ)": 8.68, "r²SCAN-D4": 8.99, "B2GP-PLYP-D3(BJ)": 8.98}, "agreement": "They agree on its sign, and span 0.31 eV (4% of ωB97M-V's).", "of_which_eV": {"zero-point": -0.13, "spin–orbit": 0.0}, "dissociation_energy_of_CuCp(PMe3)⁺_into_these_in_ωB97M-V_eV": 1.92}, {"dissociative ionisation": "e⁻ + CuCp(PMe3) → Cu(PMe3) + Cp⁺ + 2 e⁻", "eV": {"ωB97M-V": 12.04, "PBE0-D3(BJ)": 11.82, "r²SCAN-D4": 11.88, "B2GP-PLYP-D3(BJ)": 12.09}, "agreement": "They agree on its sign, and span 0.27 eV (2% of ωB97M-V's).", "of_which_eV": {"zero-point": -0.07, "spin–orbit": 0.0}, "dissociation_energy_of_CuCp(PMe3)⁺_into_these_in_ωB97M-V_eV": 5.22}, {"dissociative attachment": "e⁻ + CuCp(PMe3) → Cu(PMe3)⁻ (as loosely held pieces) + Cp", "eV": {"ωB97M-V": 3.15, "PBE0-D3(BJ)": 3.06, "r²SCAN-D4": 3.3, "B2GP-PLYP-D3(BJ)": 3.46}, "agreement": "They agree on its sign, and span 0.40 eV (13% of ωB97M-V's).", "of_which_eV": {"zero-point": -0.18, "spin–orbit": 0.0}}, {"dissociative attachment": "e⁻ + CuCp(PMe3) → Cu(PMe3) + Cp⁻", "eV": {"ωB97M-V": 1.94, "PBE0-D3(BJ)": 1.84, "r²SCAN-D4": 2.0, "B2GP-PLYP-D3(BJ)": 2.06}, "agreement": "They agree on its sign, and span 0.22 eV (11% of ωB97M-V's).", "of_which_eV": {"zero-point": -0.15, "spin–orbit": 0.0}}, {"ion pair": "e⁻ + CuCp(PMe3) → Cu(PMe3)⁺ + Cp⁻ + e⁻", "eV": {"ωB97M-V": 6.96, "PBE0-D3(BJ)": 6.95, "r²SCAN-D4": 7.31, "B2GP-PLYP-D3(BJ)": 7.15}, "agreement": "They agree on its sign, and span 0.36 eV (5% of ωB97M-V's).", "of_which_eV": {"zero-point": -0.12, "spin–orbit": 0.0}}]}, {"parts": [{"species": "CuCp", "name": "(cyclopentadienyl)copper", "spins": {"CuCp": "singlet", "CuCp⁺": "doublet", "CuCp⁻": "doublet"}, "in_ωB97M-V_eV": {"adiabatic ionisation energy": 7.52, "adiabatic electron affinity": 0.72}}, {"species": "PMe3", "name": "trimethylphosphine", "spins": {"PMe3": "singlet", "PMe3⁺": "doublet"}, "in_ωB97M-V_eV": {"adiabatic ionisation energy": 7.79}, "notes": ["No form of PMe3⁻ was found that holds its electron and lies less than 1 eV above PMe3, in ωB97X-D3(BJ) and without zero-point energy."]}], "thresholds": [{"bond dissociation energy at 0 K": "CuCp(PMe3) → CuCp + PMe3", "eV": {"ωB97M-V": 2.13, "PBE0-D3(BJ)": 2.31, "r²SCAN-D4": 2.65, "B2GP-PLYP-D3(BJ)": 2.43}, "agreement": "They agree on its sign, and span 0.52 eV (24% of ωB97M-V's).", "of_which_eV": {"zero-point": -0.07, "spin–orbit": 0.0}}, {"dissociative ionisation": "e⁻ + CuCp(PMe3) → CuCp⁺ + PMe3 + 2 e⁻", "eV": {"ωB97M-V": 9.64, "PBE0-D3(BJ)": 9.74, "r²SCAN-D4": 9.99, "B2GP-PLYP-D3(BJ)": 10.03}, "agreement": "They agree on its sign, and span 0.39 eV (4% of ωB97M-V's).", "of_which_eV": {"zero-point": -0.13, "spin–orbit": 0.0}, "dissociation_energy_of_CuCp(PMe3)⁺_into_these_in_ωB97M-V_eV": 2.82}, {"dissociative ionisation": "e⁻ + CuCp(PMe3) → CuCp + PMe3⁺ + 2 e⁻", "eV": {"ωB97M-V": 9.92, "PBE0-D3(BJ)": 9.88, "r²SCAN-D4": 10.16, "B2GP-PLYP-D3(BJ)": 10.11}, "agreement": "They agree on its sign, and span 0.28 eV (3% of ωB97M-V's).", "of_which_eV": {"zero-point": -0.08, "spin–orbit": 0.0}, "dissociation_energy_of_CuCp(PMe3)⁺_into_these_in_ωB97M-V_eV": 3.1}, {"dissociative attachment": "e⁻ + CuCp(PMe3) → CuCp⁻ + PMe3", "eV": {"ωB97M-V": 1.41, "PBE0-D3(BJ)": 1.43, "r²SCAN-D4": 1.58, "B2GP-PLYP-D3(BJ)": 1.64}, "agreement": "They agree on its sign, and span 0.23 eV (16% of ωB97M-V's).", "of_which_eV": {"zero-point": -0.12, "spin–orbit": 0.0}}, {"ion pair": "e⁻ + CuCp(PMe3) → CuCp⁻ + PMe3⁺ + e⁻", "eV": {"ωB97M-V": 9.2, "PBE0-D3(BJ)": 9.01, "r²SCAN-D4": 9.1, "B2GP-PLYP-D3(BJ)": 9.32}, "agreement": "They agree on its sign, and span 0.31 eV (3% of ωB97M-V's).", "of_which_eV": {"zero-point": -0.13, "spin–orbit": 0.0}}]}], "notes": ["In ωB97M-V the lowest dissociative ionisation here is e⁻ + CuCp(PMe3) → Cu(PMe3)⁺ + Cp + 2 e⁻, at 8.74 eV. It's the lowest in the other methods too.", "In ωB97M-V the lowest dissociative attachment here is e⁻ + CuCp(PMe3) → CuCp⁻ + PMe3, at 1.41 eV. It's the lowest in the other methods too."]}, "structures": [{"species": "CuCp(PMe3)", "spin": "singlet", "in_ωB97X-D3(BJ)": {"parts": [{"part": "Cu", "count": 1, "Hirshfeld_charge_e": 0.28}, {"part": "Cp", "count": 1, "distances_Å": {"Cu–C": [2.223, 2.223, 2.223, 2.223, 2.223]}, "Hirshfeld_charge_e": -0.45}, {"part": "PMe3", "count": 1, "distances_Å": {"Cu–P": 2.136}, "Hirshfeld_charge_e": 0.17}], "angles_degrees": {"Cp–Cu–P": [180]}, "zero_point_energy_eV": 5.414, "atoms_Å": "Cu 0.000 0.000 0.000; C -1.706 0.994 1.022; C -1.858 -0.418 1.147; C -0.744 -0.918 1.883; C 0.097 0.185 2.213; C -0.498 1.366 1.681; H -2.405 1.673 0.533; H -2.694 -1.008 0.770; H -0.579 -1.958 2.168; H 1.018 0.136 2.795; H -0.110 2.380 1.784; C 2.378 -1.554 -1.795; P 1.076 -0.279 -1.824; C 0.080 -0.775 -3.267; C 1.973 1.177 -2.453; H 2.885 -1.639 -2.769; H 1.930 -2.523 -1.531; H 3.116 -1.299 -1.020; H -0.433 -1.722 -3.045; H -0.687 -0.010 -3.457; H 0.702 -0.899 -4.167; H 2.699 1.509 -1.697; H 2.500 0.955 -3.394; H 1.259 1.997 -2.620"}}, {"species": "CuCp(PMe3)⁺", "spin": "doublet", "⟨S²⟩_in_ωB97M-V": 0.76, "starts_relaxed": {"by the learned potential": 26, "by DFT": 3}, "in_ωB97X-D3(BJ)": {"parts": [{"part": "Cu", "count": 1, "Hirshfeld_charge_e": 0.43, "Hirshfeld_spin": 0.32}, {"part": "Cp", "count": 1, "distances_Å": {"Cu–C": [2.189, 2.24, 2.251, 2.252, 2.271]}, "Hirshfeld_charge_e": 0.17, "Hirshfeld_spin": 0.66}, {"part": "PMe3", "count": 1, "distances_Å": {"Cu–P": 2.227}, "Hirshfeld_charge_e": 0.4, "Hirshfeld_spin": 0.03}], "angles_degrees": {"Cp–Cu–P": [152]}, "zero_point_energy_eV": 5.385, "atoms_Å": "Cu 0.000 0.000 0.000; C -1.449 0.905 1.368; C -1.453 -0.522 1.637; C -0.187 -0.865 2.092; C 0.627 0.363 2.133; C -0.171 1.439 1.708; H -2.304 1.481 1.005; H -2.305 -1.191 1.508; H 0.153 -1.856 2.394; H 1.664 0.419 2.468; H 0.126 2.486 1.651; C 2.413 -2.132 -0.968; P 1.420 -0.734 -1.550; C 0.621 -1.320 -3.067; C 2.622 0.505 -2.097; H 3.104 -2.469 -1.755; H 1.752 -2.966 -0.689; H 2.994 -1.834 -0.084; H -0.072 -2.139 -2.830; H 0.052 -0.502 -3.531; H 1.376 -1.682 -3.781; H 3.205 0.863 -1.236; H 3.307 0.074 -2.843; H 2.097 1.361 -2.543"}}], "notes_on_the_results": {"doubts": ["CuCp⁻ keeps 1 imaginary mode, of up to 67i cm⁻¹, which pushing the atoms that way didn't remove."]}, "run_times": ["ωB97X-D3(BJ) relaxations of a neutral species, with its vibrations, and its single points in four functionals and with spin–orbit coupling, and its ions at that structure, its Hartree–Fock orbitals and its dipole in small fields, in PySCF (24 atoms): 1,005 s on 16 vCPUs (Intel Xeon).", "search over the ions' shapes, conformers and spins, with the learned potential OrbMol-v2, 5 runs (10 to 24 atoms): 26 to 121 s each on 4 vCPUs (AMD EPYC).", "ωB97X-D3(BJ) relaxations of a cation, with its vibrations, and its single points in four functionals and with spin–orbit coupling, in PySCF (24 atoms): 1,599 s on 16 vCPUs (AMD EPYC).", "ωB97X-D3(BJ) relaxations of an anion, in PySCF (24 atoms): 381 s on 16 vCPUs (AMD EPYC).", "search over shapes, conformers and spins, with the learned potential OrbMol-v2 (14 atoms): 31 s on 4 vCPUs (AMD EPYC).", "ωB97X-D3(BJ) relaxations of a neutral species, with its vibrations, and its single points in four functionals and with spin–orbit coupling, and its ions at that structure, its Hartree–Fock orbitals and its dipole in small fields, in PySCF, 2 runs (11 to 14 atoms): 721 to 853 s each on 8 vCPUs (AMD EPYC).", "ωB97X-D3(BJ) relaxations of a cation, with its vibrations, and its single points in four functionals and with spin–orbit coupling, in PySCF, 2 runs (11 to 14 atoms): 266 to 880 s each on 8 vCPUs (AMD EPYC).", "ωB97X-D3(BJ) relaxations of an anion, with its vibrations, and its single points in four functionals and with spin–orbit coupling, in PySCF, 2 runs (11 to 14 atoms): 577 to 745 s each on 8 vCPUs (AMD EPYC, Intel Xeon).", "ωB97X-D3(BJ) relaxations of a neutral species, with its vibrations, and its single points in four functionals and with spin–orbit coupling, and its ions at that structure, its Hartree–Fock orbitals and its dipole in small fields, in PySCF, 2 runs (10 to 13 atoms): 248 to 519 s each on 4 vCPUs (AMD EPYC).", "ωB97X-D3(BJ) relaxations of a cation, with its vibrations, and its single points in four functionals and with spin–orbit coupling, in PySCF, 2 runs (10 to 13 atoms): 298 to 537 s each on 4 vCPUs (AMD EPYC).", "ωB97X-D3(BJ) relaxations of an anion, with its vibrations, and its single points in four functionals and with spin–orbit coupling, in PySCF (10 atoms): 441 s on 4 vCPUs (AMD EPYC).", "ωB97X-D3(BJ) relaxations of an anion, in PySCF (13 atoms): 48 s on 4 vCPUs (AMD EPYC)."]}